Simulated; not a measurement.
{"formula": "CoRh4Ir5", "space_group": "P4/mmm", "property": "electric field gradients and quadrupole couplings", "method": {"name": "r²SCAN", "program": "dft", "known_error": "These runs use the DFT code's usual PAW data, as the ground state did."}, "notes": ["The gradients are for atoms at rest. Vzz is the tensor's principal value of largest size. A coupling is the size of eQVzz/h, for the isotope's tabulated quadrupole moment Q (Stone, IAEA, INDC(NDS)-0833, 2021). A site's number counts its element's sites in the structure's order.", "Spin–orbit coupling is left out, which can move the gradients at and beside Ir. In our tests it moved some heavy elements' by next to nothing, and Bi's in Bi₂Se₃ by over half.", "The gradients are those of the magnetic state, whose order, uneven filling of the orbitals or slight distortion can give a site a gradient or an asymmetry that the structure's symmetry forbids. Where it makes a site's atoms differ, the largest is given. An NQR line leaves out the hyperfine field of that order, which would split it.", "The remaining notes are on the crystal's structure and ground state.", "r²SCAN puts the magnetic metals Cr, Fe and Co too low in energy beside many of their compounds, so one that has been made can seem unstable, most of all where that element is among its competing phases.", "r²SCAN can give a metal moments that are too large, or that the real one lacks, and can choose the wrong order."], "caution": "Some of these results are doubtful; see the notes after them.", "values": {"sites": {"Co": {"Vzz_1e21_V_per_m2": 2.46, "asymmetry": 0.0, "isotope": "59Co", "quadrupole_coupling_size_MHz": 25.0, "highest_NQR_line_MHz": 5.35}, "Rh1": {"Vzz_1e21_V_per_m2": -0.7, "asymmetry": 0.0}, "Rh2": {"Vzz_1e21_V_per_m2": -0.48, "asymmetry": 0.0}, "Ir1": {"Vzz_1e21_V_per_m2": 2.04, "asymmetry": 0.0, "Vzz_axis": "along c", "isotope": "191Ir", "quadrupole_coupling_size_MHz": 40.3, "highest_NQR_line_MHz": 20.2}, "Ir2": {"Vzz_1e21_V_per_m2": 5.79, "asymmetry": 0.0, "Vzz_axis": "along c", "isotope": "191Ir", "quadrupole_coupling_size_MHz": 114, "highest_NQR_line_MHz": 57.1}, "Ir3": {"Vzz_1e21_V_per_m2": 2.02, "asymmetry": 0.0, "Vzz_axis": "along c", "isotope": "191Ir", "quadrupole_coupling_size_MHz": 39.9, "highest_NQR_line_MHz": 19.9}}}, "structure": {"cell": {"a": 2.694, "c": 18.861}, "sites": [["Co", "1a", 0, 0, 0], ["Rh", "2g", 0, 0, 0.1953], ["Rh", "2g", 0, 0, 0.3983], ["Ir", "1d", 0.5, 0.5, 0.5], ["Ir", "2h", 0.5, 0.5, 0.0929], ["Ir", "2h", 0.5, 0.5, 0.2963]], "relaxed_in": "r²SCAN", "starting_structure": "a calculated one from the Alexandria database"}, "ground_state": {"method": "r²SCAN", "program": "dft", "energy_above_hull_meV_per_atom": 30, "magnetic_order": "antiferromagnetic"}, "notes_on_the_results": {"notes": ["By Löwdin's projections in the DFT code, Ir1's d orbitals hold 7.85 electrons, and dxy + dx²−y² − (dxz + dyz)/2 − dz² is −0.03, with z along the axis of Vzz; Ir2's d orbitals hold 7.93 electrons, and dxy + dx²−y² − (dxz + dyz)/2 − dz² is −0.07, with z along the axis of Vzz; Ir3's d orbitals hold 7.84 electrons, and dxy + dx²−y² − (dxz + dyz)/2 − dz² is −0.02, with z along the axis of Vzz. These counts move charge from anions to cations, so they compare only between sites with like neighbours, and to about 0.03 electron. A positive imbalance makes Vzz more positive, but uneven p orbitals, which aren't counted, often outweigh it.", "The gradient at Ir1, Ir2 and Ir3 is less sure than the known error says.", "At Co, Rh1 and Rh2, a coarser mesh of k-points may change the gradient by up to a quarter, or by 0.04 × 10²¹ V/m² where it is small."]}, "run_times": {"this_property": ["r²SCAN single point with electric field gradients (20 atoms, 676 k-points, spin-polarised): 2.6 min on 16 vCPUs (Intel Xeon).", "r²SCAN single point with electric field gradients on a coarser k-mesh as a check (20 atoms, 324 k-points, spin-polarised): 3.4 min on 4 vCPUs (Intel Xeon).", "r²SCAN single point (20 atoms, 338 k-points, spin-polarised): 83 s on 16 vCPUs (AMD EPYC).", "Together these used 78 vCPU-minutes."]}}